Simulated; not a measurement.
{"material": "A free film of polar orthorhombic (Pca2₁) HfO2 with (011) faces, 8 layers of cations thick, at its crystal's own lattice, with 3 × (HF taken up) on each face of the cell", "series": ["A free film of polar orthorhombic (Pca2₁) HfO2 with (011) faces, 8 layers of cations thick, at its crystal's own lattice, with both faces ended alike. What changes is the ending.", "A free film of HfO2 with faces that come from the fluorite cube's {110}, 8 layers of cations thick, at its crystal's own lattice, with 3 × (HF taken up) on each face of the cell. What changes is the phase and its face.", "A free film of polar orthorhombic (Pca2₁) HfO2 with (011) faces, 8 layers of cations thick, at its crystal's own lattice, with n × (HF taken up) on each face of the cell. What changes is the number n.", "A free film of a compound in the phase polar orthorhombic (Pca2₁) with (011) faces, 8 layers of cations thick, at its crystal's own lattice, with 3 × (HF taken up) on each face of the cell. What changes is the compound."], "method": "Plane-wave PAW DFT in VASP 6.6.1, with static nuclei and a 600 eV cutoff, on a neutral periodic film of Hf16O32F6H6 with 14 Å of vacuum and a dipole correction. It was cut from the crystal's r²SCAN+rVV10 structure (indexed on a cell of 5.225, 5.015 and 5.038 Å at 90.0°, 90.0° and 90.0°), with a face of 5.225 × 7.108 Å at 90.0°. Energies are on a 2×1 k-mesh that is shifted off Γ. Levels are on a 2×2 one with Γ, which can miss a band's edge, and so are HSE06's energies, as differences from r²SCAN+rVV10's. One-shot HSE06 is HSE06's energy and levels on r²SCAN+rVV10's orbitals, without self-consistency. There is no vibrational energy, substrate or electrode. The learned potential PET-MAD, with an electrostatic term of ours, relaxed 1535 arrangements of a face on 2 cuts of the crystal, with the inside held, and then 63 whole films. With its steps, r²SCAN+rVV10 relaxed 3 structures, and this is the lowest that keeps the phase. The others ended +0.06 and +0.12 eV from it. No larger cell was searched, and no other phase unless the film fell into it. Every atom was free, with no symmetry. The other functionals' values are single points on that structure and on its crystal's. By our own marks, a film keeps its phase if at most a twentieth of its middle layers' bonds break, as few are new, and as vectors they lie within 0.35 Å of the crystal's on average. A bond that moves by over 1.2 Å counts as broken.", "known_errors": ["We have no measured energy for this sort of ending.", "The crystals' ionisation energies in HSE06, one-shot or self-consistent, against 9 from photoemission on oxides and GaN: 7% off on average (our mark is 10%), and 3 are too large in size; the changes between them are 71% off (mark 50%), and 24 of 27 go the right way. This missed our marks.", "A search with twice the effort, from another seed, found a lower form, by over 0.02 J/m², in 3 of 34 films with an ending or moved ions that keep their phase. The largest gain was 0.09 J/m², or 8% of their mean surface energy.", "The records give the forms so found, but a film with no such start may have missed as much.", "With hydrogen on the faces, the levels depend on which of several nearly tied arrangements is lowest. In 33 of our first 94 watered films with several forms, those within 0.1 eV of each other differed by over 0.5 eV in the vacuum's step, and by up to 1.9 eV, or 30% of an ionisation energy.", "In PBEsol, Quantum ESPRESSO's energies for each area differ from VASP's by 1.1% on average, in 82 of our bare films.", "On average over the 348 of our bare HfO2 films that had both, one-shot HSE06 differs from self-consistent HSE06 by 0.3% in the energy for each area, +0.05 eV (+0.6%) in the ionisation energy and +0.13 eV (+2.5%) in the gap.", "Another code, our DFT code, with its own PAW files, puts the polar, antipolar and tetragonal crystals' r²SCAN+rVV10 energies over the monoclinic's within 2.1 meV per cation of VASP's, and within 3.5%."], "doubts": ["Some of these results are doubtful; see the notes after them."], "thickness_at_the_crystal's_density_nm": 1.42, "r²SCAN+rVV10_phase": "Of the 81 bonds that its middle has as cut, it has broken 0, and it has made 0 new. As vectors they lie 0.15 Å from the crystal's. The coordination there is 6.5. So it keeps its phase.", "energies": {"about": "The film's energy over that of its crystal and the gases, for the area of its two faces, so it's their mean. The cell takes up 6 HF, as free molecules at 0 K.", "excess_energy_J_per_m2": {"r²SCAN+rVV10": -0.651, "r²SCAN": -0.774, "PBEsol": -0.7, "LDA": -0.911, "one-shot HSE06": -0.689}, "the_compound's_usual_phase": "monoclinic (P2₁/c)", "the_film's_energy_over_that_phase's_crystal_and_the_gases_meV_per_cation": {"r²SCAN+rVV10": -143.9, "r²SCAN": -162.6, "PBEsol": -142.9, "LDA": -215.5, "one-shot HSE06": -127.7}, "its_own_crystal's_part_of_that_meV_per_cation": {"r²SCAN+rVV10": 44.8, "r²SCAN": 61.7, "PBEsol": 60.0, "LDA": 48.6, "one-shot HSE06": 71.9}, "coverage": "8.08 × (HF taken up) per nm²", "energy_of_the_change_from_the_bare_film_eV": {"for": "each (HF taken up)", "r²SCAN+rVV10": -2.169, "r²SCAN": -2.057, "PBEsol": -1.896, "LDA": -2.234, "one-shot HSE06": -1.869, "methods_agree_on_the_sign": "yes"}}, "r²SCAN+rVV10_stress": {"about": "The film's stress beyond its crystal's, as the mean of its two faces. It's positive where a face would shrink, and x is along the cell's first axis.", "excess_stress_N_per_m": {"xx": -1.37, "yy": -2.63, "xy": -0.42}}, "r²SCAN+rVV10_polarisation": {"the_crystal's_bound_charge_by_formal_charges": "0.91 e on each face of the cell (39 μC/cm²), positive on the bottom", "cations'_mean_shift_against_the_anions_along_x_y_and_the_normal_A": {"in_the_crystal": [0.0, 0.204, -0.203], "in_the_film's_middle": [0.001, 0.199, -0.07]}, "about_that_shift": "The film's is the crystal's, plus the mean change in each middle cation's offset from the centre of the 8 anions that are its nearest in the unstrained crystal.", "that_shift_in_the_middle_along_the_crystal's_as_percent_of_it": 66}, "levels_eV": {"the_top's_vacuum_over_the_bottom's": {"r²SCAN+rVV10": 1.75, "r²SCAN": 1.75, "PBEsol": 1.53, "LDA": 1.49}, "about_the_edges": "Against the vacuum beside each face. The film's own edges are its last filled and first empty levels, wherever in the film they lie. The crystal's edges are those of the bulk, placed by the mean potential at the middle layers' cations, so they leave out surface states and confinement.", "the_film's_own_edges": {"r²SCAN+rVV10": {"top": {"ionisation_energy": 7.78, "electron_affinity": 4.32}, "bottom": {"ionisation_energy": 6.02, "electron_affinity": 2.56}, "gap": 3.46}, "one-shot HSE06": {"top": {"ionisation_energy": 8.55, "electron_affinity": 3.81}, "bottom": {"ionisation_energy": 6.8, "electron_affinity": 2.05}, "gap": 4.75}}, "the_crystal's_edges": {"r²SCAN+rVV10": {"top": {"ionisation_energy": 8.57, "electron_affinity": 3.56}, "bottom": {"ionisation_energy": 6.81, "electron_affinity": 1.8}, "gap": 5.01}, "one-shot HSE06": {"top": {"ionisation_energy": 9.32, "electron_affinity": 3.05}, "bottom": {"ionisation_energy": 7.56, "electron_affinity": 1.29}, "gap": 6.27}}, "change_in_the_crystal's_ionisation_energy_from_the_bare_film_as_the_faces'_mean": {"r²SCAN+rVV10": 1.34, "one-shot HSE06": 1.33, "methods_agree_on_the_sign": "yes"}}, "r²SCAN+rVV10_structure": {"about": "Coordinations are Hoppe's effective ones, with their weighted bond lengths. An anion's charge is Bader's, with its hydrogens'. A face's anions are those down to 1.2 Å under its outer layer of cations.", "space_group_within_0.05_A": "P1", "its_cut_leaves_two_like_faces": false, "the_crystal": {"coordination": 6.8, "bond_A": 2.131, "bader_charge_e": 2.66, "anions": ["4 O on 3 cations at 2.10 Å, -1.32 e", "4 O on 4 cations at 2.17 Å, -1.34 e"]}, "layers_of_cations_from_the_top": {"coordination": [6.5, 6.7, 6.6, 6.5, 6.5, 6.6, 6.8, 6.3], "bond_A": [2.083, 2.122, 2.121, 2.116, 2.119, 2.122, 2.12, 2.085], "bader_charge_e": [2.71, 2.67, 2.66, 2.66, 2.66, 2.66, 2.67, 2.69]}, "spacings_between_them_A": [1.743, 1.789, 1.776, 1.802, 1.789, 1.821, 1.657], "their_changes_from_the_crystal's_percent": [-1.9, 0.7, -0.1, 1.4, 0.7, 2.5, -6.8], "each_face's_anions_and_any_foreign_ones_inside": {"top": ["2 F on 1 cation at 1.97 Å, -0.73 e", "1 F on 2 cations at 2.09 Å, -0.77 e", "2 O on 3 cations at 2.05 Å, -1.27 e", "1 OH on 2 cations at 2.13 Å, -0.66 e", "1 OH2 on 1 cation at 2.26 Å, +0.07 e"], "bottom": ["2 F on 1 cation at 2.00 Å, -0.75 e", "1 F on 2 cations at 2.14 Å, -0.78 e", "2 O on 3 cations at 2.07 Å, -1.29 e", "1 OH on 3 cations at 2.26 Å, -0.67 e", "1 OH2 on 1 cation at 2.18 Å, +0.06 e"]}, "cell_A": [[5.225, 0.0, 0.0], [0.0, 7.108, 0.0], [0.0, 0.0, 30.8]], "fractional_positions": {"H": "0.2401 0.1304 0.7722; 0.0188 0.2442 0.7500; 0.8796 0.9544 0.7192; 0.6534 0.2437 0.2526; 0.6237 0.8976 0.2358; 0.8582 0.7552 0.2278", "O": "0.2057 0.2332 0.7527; 0.8676 0.8787 0.6932; 0.2645 0.4936 0.6929; 0.7400 0.4513 0.6838; 0.1395 0.2096 0.6502; 0.6310 0.1404 0.6369; 0.2314 0.7493 0.6357; 0.7337 0.7114 0.6276; 0.3514 0.4649 0.5912; 0.8603 0.3938 0.5798; 0.2639 0.0003 0.5772; 0.7677 0.9609 0.5699; 0.1404 0.7163 0.5334; 0.6368 0.6494 0.5210; 0.2264 0.2507 0.5186; 0.7245 0.2120 0.5132; 0.3617 0.9649 0.4772; 0.8656 0.9022 0.4614; 0.2795 0.5023 0.4605; 0.7751 0.4622 0.4556; 0.1355 0.2170 0.4198; 0.6226 0.1436 0.4034; 0.2325 0.7583 0.4032; 0.7318 0.7115 0.3959; 0.3346 0.4737 0.3550; 0.8613 0.3830 0.3510; 0.2586 0.0150 0.3460; 0.7623 0.9673 0.3345; 0.1652 0.7342 0.3019; 0.2626 0.2552 0.2869; 0.7634 0.2330 0.2777; 0.8127 0.8860 0.2354", "F": "0.5673 0.6938 0.7519; 0.7068 0.1735 0.7418; 0.3650 0.9614 0.7019; 0.6612 0.6194 0.2974; 0.3260 0.9533 0.2405; 0.9684 0.5311 0.2322", "Hf": "0.4634 0.2476 0.6940; 0.5308 0.7010 0.6899; 0.0239 0.4888 0.6396; 0.9664 0.9728 0.6311; 0.4650 0.7411 0.5788; 0.5278 0.2245 0.5758; 0.0281 0.9928 0.5198; 0.9666 0.4736 0.5194; 0.4706 0.2401 0.4624; 0.5364 0.7275 0.4598; 0.0323 0.4958 0.4067; 0.9605 0.9837 0.3993; 0.4652 0.7577 0.3479; 0.5322 0.2320 0.3399; 0.0282 0.4757 0.2947; 0.0573 0.0055 0.2856"}}, "notes_on_the_results": {"doubts": ["By formal charges, the crystal's polarisation and any moved ions leave over 11 μC/cm² on each face. So its energy and stress include those of the field and the changed polarisation throughout it, and aren't its faces' own.", "The bare film that its change counts from is only metastable, 0.36 J/m² over one that has left the phase, in r²SCAN+rVV10."]}, "run_times": ["a crystal's r²SCAN+rVV10 relaxation in VASP, with steps from PET-MAD, 6 runs (12 atoms): 264 to 519 s each on 8 vCPUs (AMD EPYC).", "a search of the faces with the learned potential PET-MAD, 6 runs (48 to 60 atoms): 299 to 544 s each on 16 vCPUs (AMD EPYC, Intel Xeon).", "a film's r²SCAN+rVV10 relaxation in VASP, with steps from PET-MAD, 10 runs (48 to 60 atoms): 520 to 2,194 s each on 16 vCPUs (AMD EPYC, Intel Xeon).", "relaxations with the learned potential PET-MAD, 3 runs (48 to 60 atoms): 32 to 75 s each on 8 vCPUs (AMD EPYC).", "a film's single points in VASP, in r²SCAN+rVV10, r²SCAN, PBEsol and the LDA, with Bader's charges by critic2, 2 runs (48 to 60 atoms): 600 to 789 s each on 16 vCPUs (AMD EPYC, Intel Xeon).", "a film's one-shot HSE06 single point in VASP, after one in r²SCAN+rVV10, 2 runs (48 to 60 atoms): 608 to 1,045 s each on 16 vCPUs (AMD EPYC, Intel Xeon).", "a crystal's single points in VASP, in r²SCAN+rVV10, r²SCAN, PBEsol and the LDA, with Bader's charges by critic2, 2 runs (12 atoms): 138 to 257 s each on 8 vCPUs (AMD EPYC, Intel Xeon).", "a crystal's one-shot HSE06 single point in VASP, after one in r²SCAN+rVV10, 3 runs (12 atoms): 124 to 135 s each on 8 vCPUs (AMD EPYC, Intel Xeon).", "a crystal's r²SCAN+rVV10 relaxation in VASP, with steps from PET-MAD, 3 runs (12 to 24 atoms): 415 to 482 s each on 16 vCPUs (AMD EPYC).", "a crystal's single points in VASP, in r²SCAN+rVV10, r²SCAN, PBEsol and the LDA, with Bader's charges by critic2 (12 atoms): 176 s on 16 vCPUs (AMD EPYC).", "a film's HSE06 single point in VASP, after one in r²SCAN+rVV10 (48 atoms): 4,595 s on 32 vCPUs (AMD EPYC).", "a crystal's HSE06 single point in VASP, after one in r²SCAN+rVV10 (12 atoms): 711 s on 32 vCPUs (AMD EPYC).", "a molecule's r²SCAN+rVV10 relaxation in VASP, and its single points in the other functionals (2 atoms): 496 s on 16 vCPUs (AMD EPYC)."]}